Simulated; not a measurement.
{"formula": "MgRh2Al3", "space_group": "Cmcm", "property": "orbital make-up of the electronic states", "method": {"name": "r²SCAN, with Löwdin's projections of the states", "program": "our DFT code", "known_error": "In our tests on 61 crystals, our DFT code and VASP agreed within 0.05 eV on a centre and 1 point on a share nine times in ten, but another choice of orbitals often changes a share by 10 to 60% of itself, and typically moves a centre by 0.1 eV, or by 0.3 for an early metal's d and 0.7 for a metal's p."}, "notes": ["Our DFT code projects the states on free atoms' orbitals, made orthogonal by Löwdin's method, and our own script averages over energy, so counts and shares are approximate.", "A shell's centre is the mean energy of the middle 80% of its filled states, over all its element's atoms, and its marks are the means around their 10% and 90% points. Its count includes its share of the bonds, so a formally empty shell has one too.", "Energies are from the Fermi level, and states are counted down to −12 eV, or −17 for Al 3p. A shell may have gaps between its marks, so its centre is a mean and needn't be a level. Weight in a distant band can pull a mark far out, and the centre too.", "Densities of states are of both spins, and are converged to about 5%, except beside narrow peaks and in dips. Those at the Fermi level are averaged over about 0.1 eV, so beside a steep edge they take in its tail.", "The rest of the states lies in shells that aren't named, such as most elements' outer s, or in no orbital, as between the atoms. Most metals' empty p shells aren't projected on, so their neighbours' counts and shares take in part of that weight."], "values": {"filled_shells": {"Rh 4d": {"electrons_per_atom": 8.6, "centre_eV": -3.3, "lower_mark_eV": -5.2, "upper_mark_eV": -1.6}, "Al 3p": {"electrons_per_atom": 2.1, "centre_eV": -3.71, "lower_mark_eV": -7.0, "upper_mark_eV": -0.8}}, "states_at_the_fermi_level_per_eV_per_atom": 0.28, "mean_states_per_eV_per_atom_in_ranges_from_the_fermi_level": {"−1.5 to 0 eV": 0.32, "−0.3 to 0 eV": 0.3, "0 to 0.3 eV": 0.28, "0 to 1.5 eV": 0.36}, "shares_at_the_fermi_level_percent": {"Al 3p": 47, "Rh 4d": 32, "the rest": 20}, "states_at_the_fermi_level_per_eV_per_atom_of_its_element": {"Rh 4d": 0.27, "Al 3p": 0.26}}, "structure": {"cell": {"a": 8.856, "b": 8.367, "c": 5.625}, "sites": [["Mg", "4c", 0, 0.003, 0.25], ["Rh", "8e", 0.2659, 0, 0], ["Al", "4c", 0, 0.4992, 0.25], ["Al", "8g", 0.2484, 0.7503, 0.25]], "relaxed_in": "r²SCAN", "starting_structure": "a calculated one from the Alexandria database"}, "ground_state": {"method": "r²SCAN", "program": "our DFT code", "energy_above_hull_meV_per_atom": 109, "magnetic_order": "none"}, "notes_on_the_results": {"notes": ["Within 1.5 eV of the Fermi level the density of states, per eV and atom and averaged over about 0.1 eV, is highest (0.48) at +1.15 eV. Within 1.5 eV of the Fermi level it is lowest (0.21) at −0.45 eV."]}, "run_times": {"this_property": ["Our DFT code, r²SCAN single point with density of states (12 atoms, 252 k-points, 1,452-point k-mesh for the density of states): 27 s on 16 vCPUs (Intel Xeon)."]}}